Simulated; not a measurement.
{"formula": "Sr2Ni3PdGe4", "space_group": "P-4m2", "property": "plasma frequency and Fermi velocity", "method": {"name": "r²SCAN", "program": "The DFT code and BoltzTraP2 26.3.1", "known_error": "In our tests on 28 metals, its plasma frequencies missed the measured ones by 13% in the median and were mostly too high, most of all in the magnets Fe and FeSn, at 1.7 and 2.6 times the measured."}, "notes": ["BoltzTraP2 interpolated the bands from 288 irreducible k-points. The sums over the Fermi surface are at 300 K, without spin–orbit coupling. The plasma frequency is Drude's, unscreened. All electrons are taken to have one mean free path λ, which isn't calculated. Correlations that make electrons heavier are left out."], "structure": {"cell": {"a": 4.236, "c": 9.935}, "sites": [["Sr", "2g", 0, 0.5, 0.2542], ["Ni", "1a", 0, 0, 0], ["Ni", "2g", 0, 0.5, 0.6198], ["Pd", "1b", 0.5, 0.5, 0], ["Ge", "1c", 0.5, 0.5, 0.5], ["Ge", "1d", 0, 0, 0.5], ["Ge", "2g", 0, 0.5, 0.8703]], "relaxed_in": "r²SCAN", "starting_structure": "a calculated one from the Alexandria database"}, "values": {"plasma_frequency_eV": 4.61, "rms_fermi_velocity_1e5_m_per_s": 5.3, "resistivity_times_mean_free_path_1e-16_ohm_m2": 12.6, "lowest_plasma_frequency_eV": 3.11, "highest_plasma_frequency_eV": 5.2, "resistivity_times_mean_free_path_along_best_axis_1e-16_ohm_m2": 9.57, "resistivity_times_mean_free_path_along_worst_axis_1e-16_ohm_m2": 33.9}, "ground_state": {"method": "r²SCAN", "program": "dft", "energy_above_hull_meV_per_atom": 45, "magnetic_order": "none"}, "notes_on_the_results": {"notes": ["The plasma frequency is 5.20 eV in the ab plane and 3.11 along c, with a root mean square of 4.61. On their own k-mesh, these sums have 0.52 states per eV and atom at the Fermi level.", "The resistivity times λ is 9.57 × 10⁻¹⁶ Ω m² in the ab plane and 33.9 along c, with a harmonic mean of 12.6."]}, "run_times": {"this_property": ["r²SCAN single point with band energies (10 atoms, 256 k-points, bands at 50 k-points): 33 s on 4 vCPUs (AMD EPYC).", "r²SCAN single point with band energies, 4 runs (10 atoms, 256 k-points): from 20 s (bands at 126 k-points) to 39 s (bands at 320 k-points) on 16 vCPUs (AMD EPYC), summing to 2.0 min.", "BoltzTraP2, band interpolation and Boltzmann transport, 3 runs (10 atoms, 8 bands): from 5 s (50 irreducible k-points) to 6 s (288 irreducible k-points) on 4 vCPUs (AMD EPYC), summing to 17 s.", "Together these used 35 vCPU-minutes."]}}